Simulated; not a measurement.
{"property": "capture of carriers at a defect's level", "host": "α-Al₂O₃", "formula": "Al2O3", "space_group": "R-3c", "defect": "Ga on a site of Al next to a vacancy of O", "symbol": "Ga_Al–v_O", "level": "(+2/+1)", "method": "Every value is calculated by DFT, and not measured, in our plane-wave PAW DFT code. Each is under its method's name: the screened hybrid HSE06; DD-r²SCAN, which is r²SCAN with a share of 1/ε∞ = 0.322 of unscreened exact exchange; the middle-range hybrid HISS; or plain r²SCAN, whose gap is too narrow. The cell has 190 sites, on r²SCAN's lattice, with one mean-value k-point and smooth cutoffs centred on 510 eV (HSE06 and HISS) and 540 eV (DD-r²SCAN and r²SCAN). Each charge's start came from a search of many sites, shapes and spins in r²SCAN and HSE06, on an earlier build. HSE06 relaxed those starts. To find two states that a downhill path joins, one charge's structure is then given the other charge and relaxed. Each method relaxed both states at those spins, and followed each along the line through the minima, with closed shells kept unpolarised. Lower electronic states were searched for at both minima's structures, and not at the other points. The points take a looser SCF tolerance than the default, which moved a test's energy by under 0.2 meV. Where the carrier leaves its orbital on the defect, the difference of the two curves is extended as a straight line. Levels have Kumagai and Oba's correction (Phys. Rev. B 89, 195205), and count from that method's own band edges. The ions beyond the cell are added, as a second vibration that a point charge displaces, to the relaxation energies, Huang–Rhys factors, light, barriers and cross-sections. Cross-sections follow Alkauskas, Yan and Van de Walle (Phys. Rev. B 90, 075202), on each method's anharmonic curves. All take HSE06's electron–phonon coupling with the bands within 26 meV of the edge, uncorrected for the cell's charge, and a point charge's Sommerfeld factor at HSE06's harmonic mean mass. That analysis is by our own code. There is no spin–orbit coupling, dispersion term, vibrational entropy or narrowing of the gap by vibrations.", "lab_check": {"result": "This kind missed most of the marks that were set before it was compared with measurements. Only its levels passed. The figures are HSE06's, mostly for Si, Ge and GaN, and no gate oxide or silicon nitride was checked.", "levels": "Passed in HSE06 and DD-r²SCAN, and missed in the other two. 55 of 57 were found, and missed by 0.13 eV on average (10% of the gap), and by up to 0.67. DD-r²SCAN's missed by 0.13, HISS's by 0.18 and r²SCAN's by 0.28. Differences within a host missed by 0.14 eV, which is 90% of their mean size, though those over 0.2 eV had the right sign in 93% of pairs. The only three in oxides (Ga₂O₃ and ZnO) were all about 0.4 eV too shallow (34 to 71% of their depth). HSE06's gaps of GaN and AlN are 8% too narrow, and the other hybrids' 5 to 16% too wide. Oxides' gaps may be further off.", "relaxation_energies": "Missed. 20 were too large by 0.17 eV on average (53% of the measured mean), as an offset and not a factor, and the other hybrids' were larger still. In GaN about 0.07 eV of that comes from how the measured ones are defined. Changes within a host were good to 28%, and those over 0.1 eV had the right sign in 96% of pairs. Ten phonon energies were 37% too low, largely as they leave out the ions beyond the cell.", "light": "Missed. All 16 energies were too low, by 0.45 eV on average (17%; DD-r²SCAN's missed by 12% and HISS's by 11%) and by up to 1.3 in ZnO, though changes over 0.2 eV within a host all had the right sign. Ten widths in GaN were within 11% on average, but their order was unreliable.", "cross_sections": "Missed badly. 30 of 44 got a value. The 16 that release under three times their relaxation energy were off by a median factor of 10, and by up to 10⁵. The other 14 were off by a median factor of about 6,000, and by up to 10¹⁰ or more, nearly all too low, as were all 7 at attractive centres.", "barriers": "Missed. The cross-sections' own had a value for only 11, which missed by 0.02 eV on average, or as much as their size. Of the 16 classical barriers on the curves, 8 were under 0.1 eV, and the rest were 0.12 to 2.3 eV. So a high barrier or a small cross-section here doesn't show that the real capture is slow."}, "known_error": "A random sample, of 69 levels of 25 defects, was repeated in HSE06 in a cell about twice as large, at one k-point. In gaps over 2 eV the levels moved by 0.3% of the gap on average, the relaxation energies by 1.5% of their mean and the barriers by 5% of theirs. In narrower gaps those were 1.3%, 7% and 27%, the last mostly in a few cases. Cross-sections typically moved under twofold, but at worst by over 10⁵ (in Ge). By the later, fuller set of those repeats, about one in nine distances between the minima, and one in seven Huang–Rhys factors, moved by 10% or more. Searching 26 crossings in all coordinates changed their barriers by about 20% of their mean, and lowered 5 by over 0.1 eV. In a small cell, VASP's HSE06 repeated 172 sums of the two relaxation energies to 0.3% of their mean in the wider gaps, and to 0.5% in the narrower. In one more it ended in another electronic state, and was 55% higher. A barrier that rests on an extended curve is rough. Searching 61 defects again, with three times the random moves, found a lower state at 7 of their 183 stable charges (4%).", "definitions": "Q is the mass-weighted distance along the straight line from the higher charge's minimum (x = 0) to the lower's (x = 1). A charge's relaxation energy is its energy at the other's structure above its own minimum. Its phonon energy is from the cell's curvature along Q about that minimum, and its Huang–Rhys factor counts the phonons in its relaxation. A barrier on the curves is the least classical energy at which the two states meet, with the carrier at its band's edge. Tunnelling or a crossing off the line can make a real activation energy far lower, and a repulsive centre's field adds to it. Marcus's is (released − λ)²/4λ, for the mean relaxation energy λ, where the two are within twofold. A capture is inverted if it releases more than the final charge's relaxation energy. Light's energies are vertical ones, between the level and that band's edge. They're given where they lie in the gap and both charges keep the carrier on the defect, and don't show that it glows. A width is at half height, for a Gaussian. It takes one vibration along the line for all those in the cell, and so is narrower than they would give wherever soft and stiff ones both take part. A cross-section is for direct capture by many phonons alone, into one final structure, and is the coefficient over √(3kT/m), with the density-of-states mass. It leaves out capture through excited or hydrogen-like states, other vibrations, Auger capture and light, so a real one can be far larger. The carrier is taken to be in its band, though many oxides trap holes by themselves. A host's atom between the sites, with an empty site beside it, has sometimes just swung aside by about 1 Å, with its bonds whole. A small v is a vacancy.", "notes_with_values_in_HSE06_unless_they_name_another_method": ["Some of these results are doubtful; see the notes after them."], "band_gap_eV": {"HSE06": 8.11, "DD-r²SCAN": 10.15, "HISS": 9.45, "r²SCAN": 7.15}, "level_above_valence_band_eV": {"HSE06": 3.19, "DD-r²SCAN": 4.25, "HISS": 3.9, "r²SCAN": 2.32}, "distance_between_the_minima_u½Å": {"HSE06": 2.81, "DD-r²SCAN": 2.8, "HISS": 2.85, "r²SCAN": 2.79}, "longest_move_of_an_atom_Å": {"HSE06": 0.29, "DD-r²SCAN": 0.29, "HISS": 0.29, "r²SCAN": 0.29}, "part_of_each_relaxation_energy_from_ions_beyond_the_cell_eV": 0.39, "states": [{"charge": 2, "net_spin_μB": 0, "structure_in_HSE06": "One Ga lies on a 6-fold site of Al, with 5 O at 1.86 to 2.00 Å. A 4-fold site of O is empty, 2.09 Å from the Ga.", "relaxation_energy_eV": {"HSE06": 1.58, "DD-r²SCAN": 1.68, "HISS": 1.71, "r²SCAN": 1.52}, "phonon_energy_meV": {"HSE06": 36, "DD-r²SCAN": 38, "HISS": 38, "r²SCAN": 36}, "Huang_Rhys_factor": {"HSE06": 36.0, "DD-r²SCAN": 38.0, "HISS": 39.0, "r²SCAN": 35.0}}, {"charge": 1, "net_spin_μB": 1, "structure_in_HSE06": "One Ga lies on a 6-fold site of Al, with 5 O at 1.90 to 2.06 Å. A 4-fold site of O is empty, 1.80 Å from the Ga.", "relaxation_energy_eV": {"HSE06": 1.58, "DD-r²SCAN": 1.65, "HISS": 1.67, "r²SCAN": 1.54}, "phonon_energy_meV": {"HSE06": 36, "DD-r²SCAN": 37, "HISS": 37, "r²SCAN": 35}, "Huang_Rhys_factor": {"HSE06": 37.0, "DD-r²SCAN": 37.0, "HISS": 38.0, "r²SCAN": 36.0}}], "electron_capture": {"reaction": "Ga_Al–v_O(+2) + e⁻ → Ga_Al–v_O(+1)", "centre": "attractive", "energy_released_eV": {"HSE06": 4.92, "DD-r²SCAN": 5.9, "HISS": 5.55, "r²SCAN": 4.83}, "barrier_on_the_curves_eV": {"DD-r²SCAN": "over 2.5", "HISS": "over 2.5"}, "Marcus's_barrier_eV": {"HSE06": 1.77, "DD-r²SCAN": "over 2.5", "HISS": 2.19, "r²SCAN": 1.78}, "emitted_light_eV": {"HSE06": 3.34, "DD-r²SCAN": 4.25, "HISS": 3.87, "r²SCAN": 3.29}, "its_width_at_0_K_eV": {"HSE06": 0.68, "DD-r²SCAN": 0.69, "HISS": 0.69, "r²SCAN": 0.67}, "absorbed_light_that_frees_the_carrier_eV": {"HSE06": 6.51, "DD-r²SCAN": 7.59, "HISS": 7.26, "r²SCAN": 6.35}, "doubts_on_the_cross_section": "In HSE06 the capture releases over three times its relaxation energy, where one vibration gives far too little, and other routes usually take over. An attractive centre often captures much faster through its hydrogen-like states.", "direct_multiphonon_cross_section_at_300_K_cm²": {"HSE06": "under 1e-24", "DD-r²SCAN": "under 1e-24", "HISS": "under 1e-24", "r²SCAN": "under 1e-24"}, "in_HSE06": {"coupling_eV_per_u½Å": 0.095, "coupling_taken_at": "Ga_Al–v_O(+1)", "Sommerfeld_factor_at_300_K": 20.0}}, "hole_capture": {"reaction": "Ga_Al–v_O(+1) + h⁺ → Ga_Al–v_O(+2)", "centre": "repulsive", "energy_released_eV": {"HSE06": 3.19, "DD-r²SCAN": 4.25, "HISS": 3.9, "r²SCAN": 2.32}, "Marcus's_barrier_eV": {"HSE06": 0.41, "DD-r²SCAN": 1.0, "HISS": 0.72, "r²SCAN": 0.1}, "emitted_light_eV": {"HSE06": 1.61, "DD-r²SCAN": 2.56, "HISS": 2.19, "r²SCAN": 0.8}, "its_width_at_0_K_eV": {"HSE06": 0.68, "DD-r²SCAN": 0.7, "HISS": 0.7}, "absorbed_light_that_frees_the_carrier_eV": {"HSE06": 4.77, "DD-r²SCAN": 5.9, "HISS": 5.57, "r²SCAN": 3.86}, "doubts_on_the_cross_section": "The coupling along the line is very weak, as it is where symmetry forbids it, so other vibrations, or a band just past the edge, may carry the capture.", "direct_multiphonon_cross_section_at_300_K_cm²": {"HSE06": 2.9e-24, "DD-r²SCAN": "under 1e-24", "HISS": "under 1e-24", "r²SCAN": 2.4e-21}, "in_HSE06": {"coupling_eV_per_u½Å": 0.0012, "coupling_taken_at": "Ga_Al–v_O(+2)", "Sommerfeld_factor_at_300_K": 0.0013, "coefficient_at_300_K_cm³_per_s": 2.3e-17, "cross_section_cm²": {"150 K": "under 1e-24", "450 K": 3e-23}, "its_activation_energy_near_300_K_eV": 0.14}}, "agreement_between_methods": {"the_level_lies": {"in the gap's lower half": "HSE06, DD-r²SCAN, HISS and r²SCAN"}, "the_lower_barrier_on_the_curves_is": {"the hole's": "HSE06, DD-r²SCAN, HISS and r²SCAN"}, "the_electron's_capture_is": {"inverted": "HSE06, DD-r²SCAN, HISS and r²SCAN"}, "the_hole's_capture_is": {"inverted": "HSE06, DD-r²SCAN, HISS and r²SCAN"}, "range_of_λ_among_the_hybrids_as_percent_of_its_mean": 7}, "atoms_in_HSE06": {"orbital_that_takes_the_carrier": "By Löwdin's projections at x = 0.5 and one k-point, which can make like atoms differ, it has 28% on Ga1 (mostly p), 14% on Al2 (mostly p), 8% on Al3 (mostly p), 8% on Al1 (mostly p) and 5% on O5 (mostly p), and 1% on the half of the atoms that is furthest from the defect.", "bonds_and_near_distances_that_change_most_Å_from_+2_to_+1": ["Al2–Ga1 3.684 → 3.301", "Al1–Ga1 3.878 → 3.547", "Al3–Ga1 3.104 → 2.876", "O3–Ga1 1.873 → 2.062", "Al2–O8 1.779 → 1.848", "O3–Al4 2.021 → 1.956", "O5–Al4 2.041 → 1.984", "O4–Ga1 1.977 → 2.030", "Al5–O1 2.024 → 1.972"], "shortest_distances_between_a_vacancy's_neighbours_Å": ["Al–Al 2.90 → 2.82 (2.65 in the perfect crystal)", "Al–Ga 3.10 → 2.88 (2.79 in the perfect crystal)", "Al–Al 3.12 → 2.99 (2.79 in the perfect crystal)", "Al–Ga 3.68 → 3.30 (3.22 in the perfect crystal)", "Al–Ga 3.88 → 3.55 (3.50 in the perfect crystal)", "Al–Al 3.96 → 3.79 (3.50 in the perfect crystal)"], "columns": "atom | place at x = 0, in Å from the defect's middle | move to x = 1, in Å | moments at x = 0 and 1, in μB | Bader charges likewise", "nearest_atoms": ["Ga1 | -0.52 -0.78 0.47 | 0.13 0.21 -0.16 | 0.00 0.28 | 1.97 1.49", "O1 | 0.34 -2.12 -0.47 | 0.01 -0.01 -0.01 | 0.00 0.03 | -1.58 -1.60", "O2 | -2.09 -0.48 -0.48 | -0.03 0.00 0.00 | 0.00 0.04 | -1.58 -1.60", "O3 | -1.14 -1.96 1.78 | 0.01 0.08 -0.06 | 0.00 0.00 | -1.62 -1.66", "O4 | -1.13 0.66 1.68 | -0.02 0.02 0.04 | 0.00 0.04 | -1.62 -1.64", "O5 | 1.06 -0.56 1.68 | 0.03 -0.01 0.05 | 0.00 0.05 | -1.62 -1.65", "Al1 | 2.11 0.79 -1.92 | -0.04 -0.02 0.05 | 0.00 0.08 | 2.57 2.56", "Al2 | -0.55 2.36 -1.47 | 0.06 -0.11 0.07 | 0.00 0.14 | 2.56 2.49", "Al3 | 2.12 0.77 0.99 | -0.05 0.00 -0.03 | 0.00 0.09 | 2.57 2.56", "O6 | 2.61 1.97 -0.48 | 0.03 0.01 0.01 | 0.00 0.02 | -1.73 -1.75", "O7 | 2.61 -0.43 -0.45 | 0.04 -0.03 0.00 | 0.00 0.03 | -1.73 -1.75", "Al4 | -0.41 -0.60 3.09 | 0.00 0.00 -0.07 | 0.00 0.00 | 2.59 2.59", "Al5 | -0.40 -3.44 0.87 | -0.01 0.08 -0.01 | 0.00 0.00 | 2.59 2.59", "O8 | -1.15 3.49 -2.70 | 0.01 -0.05 0.04 | 0.00 0.00 | -1.73 -1.73"]}, "curves_in_HSE06": {"columns": "x | Q in u½Å | the cell's energy in eV above its own minimum, of Ga_Al–v_O(+2) | of Ga_Al–v_O(+1). Brackets mark a point that the curve leaves out, as one charge's electrons are changing their state there or before it, and a dash one that wasn't obtained.", "points": ["-1.38 | -3.86 | 2.620 | (6.564)", "-1.03 | -2.89 | 1.414 | 4.795", "-0.68 | -1.92 | 0.610 | 3.320", "-0.34 | -0.95 | 0.146 | 2.108", "0.00 | 0.00 | 0.000 | 1.186", "0.25 | 0.70 | 0.077 | 0.671", "0.50 | 1.41 | 0.304 | 0.301", "0.75 | 2.11 | 0.676 | 0.076", "1.00 | 2.81 | 1.188 | 0.000", "1.34 | 3.77 | 2.096 | 0.143", "1.70 | 4.77 | 3.282 | 0.602", "2.06 | 5.79 | 4.683 | 1.399", "2.45 | 6.88 | (6.273) | 2.591"]}, "host_crystal": {"primitive_cell_Å": ["-4.7596 0.0000 0.0000", "2.3798 -4.1219 0.0000", "-2.3798 1.3740 4.3321"], "supercell_matrix": [[-2, -3, -1], [0, 2, -1], [3, 0, -1]], "nearest_image_Å": 12.7, "means_over_directions_in_r²SCAN": {"optical_permittivity": 3.1, "static_permittivity": 10.1, "mean_longitudinal_optical_phonon_meV": 108}, "masses_of_one_band_and_valley_in_HSE06": {"electron": {"density_of_states": 0.38, "harmonic_mean": 0.38}, "hole": {"density_of_states": 2.1, "harmonic_mean": 0.9}}}, "notes_on_the_results": {"notes_with_values_in_HSE06_unless_they_name_another_method": ["This Ga_Al–v_O(+2) lies 0.08 eV above the lowest that was found at that charge, and so is metastable. The level between the two charges' lowest states is at 3.27 eV from the valence band's edge.", "Ga_Al–v_O(+1) is never the lowest charge (a negative U), by at least 0.03 eV: +2 and 0 are equal at 3.24 eV from the valence band's edge."]}, "run_times": ["HSE06 relaxation and search for lower electronic states in our DFT code, 4 runs (189 atoms): 19 to 27 s each on one H100.", "HSE06 in our DFT code: both charges' relaxations, the points of both curves, and the searches for lower electronic states (189 atoms): 165 s on one H100.", "HSE06 relaxation of the perfect supercell, and band edges in the primitive cell, in our DFT code (190 atoms): 22 s on one H200.", "HSE06 electron–phonon couplings with the band edges in our DFT code (189 atoms): 102 s on one H100.", "DD-r²SCAN in our DFT code: both charges' relaxations, the points of both curves, and the searches for lower electronic states (189 atoms): 203 s on one H100.", "DD-r²SCAN relaxation of the perfect supercell, and band edges in the primitive cell, in our DFT code (190 atoms): 14 s on one H200.", "HISS in our DFT code: both charges' relaxations, the points of both curves, and the searches for lower electronic states (189 atoms): 206 s on one H100.", "HISS relaxation of the perfect supercell, and band edges in the primitive cell, in our DFT code (190 atoms): 28 s on one H200.", "r²SCAN in our DFT code: both charges' relaxations, the points of both curves, and the searches for lower electronic states (189 atoms): 764 s on 32 vCPUs (Intel Xeon Platinum 8488C).", "r²SCAN relaxation of the perfect supercell, and band edges in the primitive cell, in our DFT code (190 atoms): 12 s on 32 vCPUs (AMD EPYC)."]}